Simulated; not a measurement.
{"material": "amorphous SiO₂/largely crystalline HfO₂ with an oxide layer of 75% B and 25% In", "family": "dipole layers between amorphous silica and largely crystalline hafnia", "design": {"dopant": "B", "codopant": "In", "share": 25}, "added_cations_1e14_per_cm2": {"B": 5.44, "In": 1.81}, "method": "Learned potentials made this structure. NEP89 quenched the two films, and PET-MAD relaxed them, and then, with every mass set to 25 u, melted the middle of the stack at 5000 K, held it at 3200 K for 4.5 ps, cooled it to 1400 K in 9 ps and then to 100 K, and relaxed it. r²SCAN at 500 eV (PAW, Γ point, dipole correction) then relaxed it for up to 12 steps, towards 0.12 eV/Å. Atoms tagged 0 stayed where the potentials put them, and those tagged 2 moved as one body. The undoped stacks' and crystalline oxides' values were calculated beforehand in the DFT code, with the same PAW files. A threshold shift is the vacuum step of a blank, which is the same stack with a layer of HfO₂, less this stack's.", "check_against_measurements": "This method missed its check: for six elements, differences between mean shifts were 0.32 V off, where 0.25 was allowed and predicting no change gives 0.44. That supports a large change's direction, and not its size. The other quantities are unchecked. No measured shift was compared for B. No measured shift was compared for In.", "limits": "There is no silicon channel, gate metal or fixed charge, and the layer was put at the interface by hand. The potentials have no explicit long-range electrostatics. PET-MAD's energies favour large dipoles more than r²SCAN's do, so it probably exaggerates differences between layers. The slab's free faces can set its gap. The melt's height is fixed by an assumed volume for each oxide, which the added thickness mostly repeats.", "note": "This is one small glass. Its step scatters from glass to glass by 0.6 to 1.2 V, depending on the layer, so only the mean of many is a prediction. A state's shares are as the DFT code divides it among the atoms, and another division would give other shares.", "zero_of_the_shifts": "The blank only adds HfO₂ to HfO₂, which should shift nothing, yet its vacuum step lies 0.26 ± 0.05 V from that of the stack with no layer, for an unknown cause. So the zero of these shifts is unsure by about that much, and those from the blank were mostly more negative than the measured ones. This layer's mean shift is negative from the blank and positive from the stack with no layer, so the calculation doesn't show which way it moves a threshold.", "threshold_shift_of_all_cells_V": {"mean": -0.153, "standard_error": 0.076, "cells": 126, "mean_from_the_stack_with_no_layer": 0.111}, "r2SCAN": {"vacuum_step_hafnia_less_silica_eV": -1.59, "slab_gap_eV": 3.6, "highest_filled_state_shares": {"O": 0.95, "Si": 0.02, "Hf": 0.01, "In": 0.02, "B": 0.0}, "lowest_empty_state_shares": {"O": 0.49, "Si": 0.01, "Hf": 0.23, "In": 0.25, "B": 0.02}, "threshold_shift_V": -0.033, "largest_force_left_eV_per_angstrom": 0.064, "dopants": {"B": {"effective_coordination_number": 2.96, "oxygen_bond_angstrom": 1.365, "share_of_its_oxygens_on_Si": 0.29, "share_of_its_oxygens_on_Hf": 0.43}, "In": {"effective_coordination_number": 4.14, "oxygen_bond_angstrom": 2.092, "share_of_its_oxygens_on_Si": 0.25, "share_of_its_oxygens_on_Hf": 0.62}}, "Si_O_Si_bridges": 45, "oxygens_on_one_Si": 6, "O_O_bonds": 0}, "structure_from_the_learned_potentials": {"cell_angstrom": [10.5, 10.5, 29.0], "elements": "O Si O Si O O O Si Si Si Si O O O O O O O Si O O O O O O O O Si Si O O O Si Si Si Si O O O O O Si O Si Si O O Si O O O Si Si Si O O Si O O O O O O O O O O Si Si O O Si O O O O Hf O Hf O Hf O O O O O O O Hf O O O O Hf O Hf Hf Hf Hf Hf O O O O O O O O Hf Hf O O O O O O O O Hf Hf O O Hf O Hf O O Hf O Hf O Hf O O Hf O Hf O Hf Hf O Hf O O O O O In In O B B O O B O B O O O O B B O", "tags": "11100011011101111000110011011101001011001111000111100000000100000100000112211211111112122112122122112222121111211122211212222222211211212212112211111111111111111111", "positions_angstrom": [[8.008, 5.592, 12.527], [4.659, 0.764, 13.265], [6.794, 2.35, 10.268], [8.991, 2.382, 6.524], [5.299, 9.043, 7.424], [9.316, 6.219, 5.438], [3.858, 10.09, 12.434], [9.621, 1.262, 11.348], [4.609, 7.704, 8.007], [1.785, 3.132, 11.062], [6.906, 2.254, 11.9], [1.948, 10.444, 10.694], [9.418, 9.768, 7.786], [1.674, 0.255, 13.603], [6.874, 5.589, 9.711], [2.077, 3.933, 12.442], [4.241, 5.154, 9.789], [3.86, 3.095, 8.312], [1.38, 1.75, 6.884], [6.755, 5.609, 5.431], [6.07, 0.992, 12.476], [4.905, 7.589, 9.606], [10.026, 8.776, 5.438], [5.055, 3.831, 6.172], [6.337, 3.63, 12.526], [8.952, 0.956, 9.894], [8.08, 2.36, 7.878], [5.436, 6.147, 10.194], [9.378, 5.971, 11.805], [9.553, 7.557, 12.089], [10.437, 7.407, 7.636], [8.488, 2.019, 12.241], [5.292, 5.45, 6.105], [2.692, 6.386, 6.456], [2.686, 0.939, 9.626], [8.342, 5.941, 9.064], [5.519, 6.139, 11.808], [9.425, 5.607, 10.199], [0.071, 2.704, 6.797], [8.96, 0.892, 5.82], [1.839, 4.168, 9.8], [2.256, 10.002, 12.256], [0.409, 2.25, 11.196], [10.451, 8.786, 11.557], [9.948, 10.167, 6.288], [8.339, 5.241, 7.624], [8.464, 3.611, 5.606], [7.609, 1.485, 9.155], [9.923, 10.276, 11.965], [1.432, 8.591, 12.237], [4.795, 0.237, 14.815], [4.161, 2.634, 6.79], [5.199, 0.071, 7.939], [8.218, 5.172, 6.004], [0.951, 0.298, 6.285], [2.693, 2.35, 6.118], [10.4, 7.28, 6.005], [2.547, 5.174, 7.549], [3.906, 0.121, 8.917], [10.46, 8.654, 9.948], [8.208, 7.57, 8.905], [5.4, 6.366, 7.472], [3.919, 6.022, 5.421], [6.625, 0.3, 8.646], [1.715, 1.569, 8.447], [3.031, 2.135, 10.689], [4.995, 1.237, 6.812], [9.597, 8.398, 8.636], [3.162, 4.442, 8.876], [3.12, 7.67, 7.35], [1.366, 6.71, 5.604], [6.47, 5.217, 12.755], [2.154, 0.96, 18.23], [1.968, 9.725, 23.574], [1.969, 6.228, 23.579], [2.288, 6.089, 16.239], [4.285, 4.484, 19.522], [1.966, 2.725, 23.575], [6.596, 9.88, 18.155], [6.728, 9.242, 16.221], [3.879, 0.922, 19.458], [5.68, 7.942, 18.142], [2.988, 2.967, 19.431], [8.304, 6.398, 19.462], [6.185, 2.597, 16.296], [4.373, 4.478, 21.565], [6.016, 5.641, 14.257], [9.623, 4.483, 21.564], [3.119, 7.976, 23.15], [5.462, 9.801, 19.939], [0.259, 9.765, 19.888], [9.626, 7.975, 21.566], [10.144, 2.161, 17.37], [3.115, 0.976, 23.147], [6.894, 0.978, 21.762], [1.54, 6.36, 18.009], [0.533, 9.726, 22.045], [5.784, 6.227, 22.049], [4.194, 7.995, 19.471], [9.532, 7.99, 19.537], [9.62, 0.982, 21.562], [1.648, 4.478, 21.76], [9.659, 9.73, 23.513], [9.657, 2.73, 23.515], [0.324, 6.253, 19.945], [9.661, 6.227, 23.521], [5.271, 7.616, 15.345], [8.214, 9.474, 19.341], [1.495, 9.6, 18.154], [9.485, 4.462, 19.416], [6.898, 4.479, 21.759], [5.542, 6.212, 19.975], [0.291, 2.691, 19.851], [0.27, 7.892, 17.911], [4.369, 0.977, 21.565], [7.22, 6.227, 23.578], [4.41, 9.728, 23.523], [2.918, 9.624, 19.756], [6.82, 2.923, 18.082], [8.365, 0.978, 23.147], [2.8, 3.158, 16.531], [4.41, 6.225, 23.518], [8.369, 7.976, 23.149], [1.653, 7.977, 21.759], [3.116, 4.475, 23.149], [7.217, 2.729, 23.576], [6.9, 7.976, 21.761], [5.78, 2.728, 22.049], [7.219, 9.726, 23.576], [9.357, 1.062, 19.296], [10.153, 10.415, 17.473], [5.781, 9.726, 22.05], [0.499, 4.652, 17.98], [8.318, 2.784, 19.695], [0.53, 2.728, 22.046], [5.445, 4.637, 17.919], [8.367, 4.478, 23.148], [1.644, 0.977, 21.758], [1.549, 2.877, 17.964], [0.532, 6.228, 22.049], [5.494, 2.645, 19.744], [6.792, 6.142, 18.159], [4.375, 7.983, 21.568], [4.407, 2.727, 23.517], [4.756, 0.315, 17.714], [7.341, 6.925, 16.392], [0.032, 5.048, 12.389], [4.381, 2.426, 15.5], [4.071, 9.355, 16.11], [8.063, 4.503, 17.882], [10.318, 0.998, 16.66], [1.221, 4.826, 13.001], [0.299, 0.97, 15.381], [3.714, 6.089, 14.346], [1.34, 0.172, 14.929], [7.669, 1.06, 18.055], [2.489, 5.862, 14.935], [1.447, 5.464, 14.169], [3.0, 8.235, 17.688], [2.002, 9.897, 15.877], [3.071, 6.139, 19.288], [6.561, 7.928, 15.975], [4.982, 6.422, 14.652], [3.967, 2.197, 13.514]]}, "structure_after_r2SCAN": {"cell_angstrom": [10.5, 10.5, 29.0], "elements": "O Si O Si O O O Si Si Si Si O O O O O O O Si O O O O O O O O Si Si O O O Si Si Si Si O O O O O Si O Si Si O O Si O O O Si Si Si O O Si O O O O O O O O O O Si Si O O Si O O O O Hf O Hf O Hf O O O O O O O Hf O O O O Hf O Hf Hf Hf Hf Hf O O O O O O O O Hf Hf O O O O O O O O Hf Hf O O Hf O Hf O O Hf O Hf O Hf O O Hf O Hf O Hf Hf O Hf O O O O O In In O B B O O B O B O O O O B B O", "tags": "11100011011101111000110011011101001011001111000111100000000100000100000112211211111112122112122122112222121111211122211212222222211211212212112211111111111111111111", "positions_angstrom": [[8.059, 5.543, 12.526], [4.796, 0.641, 13.096], [6.857, 2.403, 10.231], [8.991, 2.382, 6.524], [5.299, 9.043, 7.424], [9.316, 6.219, 5.438], [3.974, 9.959, 12.295], [9.664, 1.242, 11.332], [4.609, 7.704, 8.007], [1.814, 3.118, 11.062], [6.978, 2.238, 11.848], [1.982, 10.407, 10.646], [9.418, 9.768, 7.786], [1.844, 0.177, 13.499], [6.876, 5.577, 9.696], [2.115, 3.922, 12.437], [4.241, 5.149, 9.794], [3.86, 3.095, 8.312], [1.38, 1.75, 6.884], [6.755, 5.609, 5.431], [6.189, 0.9, 12.297], [4.912, 7.577, 9.606], [10.026, 8.776, 5.438], [5.055, 3.831, 6.172], [6.386, 3.572, 12.545], [8.964, 0.93, 9.893], [8.08, 2.36, 7.878], [5.445, 6.132, 10.189], [9.418, 5.978, 11.807], [9.548, 7.572, 12.082], [10.437, 7.407, 7.636], [8.55, 2.027, 12.22], [5.292, 5.45, 6.105], [2.692, 6.386, 6.456], [2.693, 0.941, 9.607], [8.342, 5.941, 9.064], [5.567, 6.095, 11.804], [9.431, 5.608, 10.201], [0.071, 2.704, 6.797], [8.96, 0.892, 5.82], [1.847, 4.158, 9.805], [2.363, 9.906, 12.159], [0.446, 2.23, 11.181], [10.481, 8.774, 11.545], [9.948, 10.167, 6.288], [8.339, 5.241, 7.624], [8.464, 3.611, 5.606], [7.629, 1.473, 9.144], [9.975, 10.266, 11.964], [1.482, 8.53, 12.158], [5.079, 0.146, 14.633], [4.161, 2.634, 6.79], [5.199, 0.071, 7.939], [8.218, 5.172, 6.004], [0.951, 0.298, 6.285], [2.693, 2.35, 6.118], [10.4, 7.28, 6.005], [2.547, 5.174, 7.549], [3.906, 0.121, 8.917], [10.468, 8.648, 9.938], [8.208, 7.57, 8.905], [5.4, 6.366, 7.472], [3.919, 6.022, 5.421], [6.625, 0.3, 8.646], [1.715, 1.569, 8.447], [3.051, 2.119, 10.68], [4.995, 1.237, 6.812], [9.597, 8.398, 8.636], [3.162, 4.442, 8.876], [3.12, 7.67, 7.35], [1.366, 6.71, 5.604], [6.52, 5.165, 12.739], [2.467, 0.992, 18.148], [2.348, 9.755, 23.418], [2.349, 6.257, 23.422], [2.672, 5.916, 16.173], [4.664, 4.523, 19.37], [2.346, 2.754, 23.418], [6.966, 9.912, 17.98], [7.185, 9.261, 16.08], [4.23, 0.953, 19.295], [6.035, 7.97, 17.962], [3.358, 3.052, 19.162], [8.688, 6.411, 19.282], [6.487, 2.574, 16.152], [4.753, 4.507, 21.408], [6.022, 5.562, 14.239], [10.003, 4.512, 21.407], [3.499, 8.005, 22.994], [5.832, 9.834, 19.775], [0.619, 9.777, 19.752], [10.006, 8.004, 21.409], [10.45, 2.193, 17.228], [3.496, 1.005, 22.991], [7.274, 1.007, 21.605], [1.904, 6.378, 17.905], [0.913, 9.755, 21.889], [6.164, 6.256, 21.893], [4.575, 8.024, 19.316], [9.891, 8.018, 19.385], [10.0, 1.011, 21.406], [2.028, 4.507, 21.604], [10.039, 9.759, 23.357], [10.037, 2.759, 23.358], [0.707, 6.284, 19.795], [10.041, 6.256, 23.364], [5.642, 7.729, 15.165], [8.546, 9.444, 19.163], [1.837, 9.629, 18.018], [9.843, 4.489, 19.257], [7.278, 4.508, 21.602], [5.94, 6.25, 19.81], [0.647, 2.702, 19.7], [0.638, 7.907, 17.767], [4.749, 1.006, 21.408], [7.6, 6.256, 23.421], [4.79, 9.758, 23.366], [3.292, 9.64, 19.595], [7.175, 2.954, 17.911], [8.745, 1.007, 22.99], [3.081, 3.016, 16.249], [4.79, 6.254, 23.362], [8.749, 8.006, 22.992], [2.033, 8.006, 21.602], [3.496, 4.504, 22.992], [7.597, 2.758, 23.419], [7.28, 8.005, 21.604], [6.16, 2.758, 21.892], [7.599, 9.755, 23.419], [9.724, 1.119, 19.18], [10.471, 10.444, 17.387], [6.161, 9.755, 21.893], [0.866, 4.664, 17.859], [8.665, 2.836, 19.554], [0.91, 2.757, 21.889], [5.816, 4.67, 17.762], [8.747, 4.507, 22.992], [2.024, 1.006, 21.602], [1.893, 2.893, 17.73], [0.912, 6.258, 21.892], [5.855, 2.675, 19.591], [7.168, 6.165, 17.981], [4.755, 8.012, 21.411], [4.787, 2.756, 23.361], [5.075, 0.314, 17.549], [7.668, 6.912, 16.196], [0.123, 5.137, 12.406], [4.725, 2.363, 15.281], [4.362, 9.345, 15.989], [8.43, 4.523, 17.709], [10.595, 1.01, 16.548], [1.33, 4.894, 12.976], [0.528, 0.94, 15.26], [3.846, 6.529, 14.236], [1.57, 0.146, 14.831], [8.019, 1.094, 17.946], [2.735, 5.963, 14.835], [1.675, 5.583, 14.084], [3.334, 8.227, 17.536], [2.282, 9.92, 15.779], [3.452, 6.175, 19.165], [6.945, 7.967, 15.8], [5.164, 6.568, 14.543], [4.092, 2.061, 13.362]]}, "run_times": ["melt and quench of 2 cells with the learned potential PET-MAD, 64 runs (164 atoms): 2,029 to 5,369 s each on 4 vCPUs (AMD EPYC, Intel Xeon).", "r²SCAN relaxation, 127 runs (164 atoms): 110 to 740 s each on 16 vCPUs (AMD EPYC, Intel Xeon).", "HSE06 single point, 4 runs (164 atoms): 589 to 679 s each on 16 vCPUs (AMD EPYC)."]}